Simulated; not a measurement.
{"formula": "Au2SnS3", "space_group": "Cmc2_1", "property": "orbital make-up of the electronic states", "method": {"name": "r²SCAN+rVV10, with Löwdin's projections of the states", "program": "our DFT code", "known_error": "In our tests on 61 crystals, our DFT code and VASP agreed within 0.05 eV on a centre and 1 point on a share nine times in ten, but another choice of orbitals often changes a share by 10 to 60% of itself, and typically moves a centre by 0.1 eV, or by 0.3 for an early metal's d and 0.7 for a metal's p."}, "notes": ["Our DFT code projects the states on free atoms' orbitals, made orthogonal by Löwdin's method, and our own script averages over energy, so counts and shares are approximate.", "A shell's centre is the mean energy of the middle 80% of its filled states, over all its element's atoms, and its marks are the means around their 10% and 90% points. Its count includes its share of the bonds, so a formally empty shell has one too.", "Energies are from the valence-band top, and states are counted down to −12 eV, or −17 for Sn 5s, Sn 5p and S 3p. A shell may have gaps between its marks, so its centre is a mean and needn't be a level. Weight in a distant band can pull a mark far out, and the centre too.", "The shares of the highest filled and the lowest empty state are means over any states that are degenerate with them. Those within 0.3 eV can differ, since a flatter band nearby can outweigh that state.", "The rest of the states lies in shells that aren't named, such as most elements' outer s, or in no orbital, as between the atoms. Most metals' empty p shells aren't projected on, so their neighbours' counts and shares take in part of that weight.", "These states are calculated without spin–orbit coupling, which would split Au 5d and Sn 5p.", "The remaining notes are on the crystal's structure and ground state.", "The gap in r²SCAN+rVV10 is typically 20 to 30% too narrow, by our tests."], "caution": "The crystal's structure or ground state is in some doubt; see the notes after the results.", "structure": {"cell": {"a": 11.494, "b": 8.135, "c": 6.391}, "sites": [["Au", "8b", 0.1495, 0.0057, 0], ["Sn", "4a", 0, 0.3532, 0.3381], ["S", "4a", 0, 0.3658, 0.7202], ["S", "8b", 0.1757, 0.2013, 0.2564]], "relaxed_in": "r²SCAN+rVV10", "starting_structure": "a calculated one from the Alexandria database"}, "values": {"filled_shells": {"Au 5d": {"electrons_per_atom": 9.6, "centre_eV": -2.98, "lower_mark_eV": -5.1, "upper_mark_eV": -1.5}, "Sn 5s": {"electrons_per_atom": 1.2, "centre_eV": -8.79, "lower_mark_eV": -14.3, "upper_mark_eV": -4.4}, "Sn 5p": {"electrons_per_atom": 2.0, "centre_eV": null, "lower_mark_eV": null, "upper_mark_eV": -2.1}, "S 3p": {"electrons_per_atom": 4.6, "centre_eV": -3.33, "lower_mark_eV": -6.4, "upper_mark_eV": -1.1}}, "shares_within_0.3_eV_of_the_valence_band_top_percent": {"Au 5d": 46, "S 3p": 29, "the rest": 25}, "shares_within_0.3_eV_of_the_conduction_band_bottom_percent": {"S 3p": 43, "Sn 5s": 29, "Sn 5p": 6, "Au 5d": 3, "the rest": 19}, "shares_of_the_highest_filled_state_percent": {"Au 5d": 46, "S 3p": 26, "the rest": 28}, "shares_of_the_lowest_empty_state_percent": {"S 3p": 39, "Sn 5s": 30, "Sn 5p": 5, "Au 5d": 5, "the rest": 21}}, "ground_state": {"method": "r²SCAN+rVV10", "program": "our DFT code", "energy_above_hull_meV_per_atom": 94, "magnetic_order": "none"}, "notes_on_the_results": {"notes": ["Part of Sn 5p lies far down, among the s bands, which pull its lower mark down to −13.4 eV, and can pull its centre too, which comes out at −6.15 eV, so neither is given as a value.", "The remaining notes are on the crystal's structure and ground state.", "The crystal's relaxation moved far from the starting structure.", "Learned potentials relaxed some other structures of this formula and put them higher, and DFT didn't calculate them, so one may still be lower."]}, "run_times": {"this_property": ["Our DFT code, r²SCAN+rVV10 single point with density of states (12 atoms, 4×4×4 k-mesh, 9×9×9 k-mesh for the density of states): 40 s on 16 vCPUs (AMD EPYC)."]}}